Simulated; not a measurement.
{"step": "NH2* → NH* + H*", "face": "Ir(111)", "about": "Part of a network of reactions for the thermal atomic layer deposition of Ir on itself. The slab was cut from the crystal at rev-vdW-DF2's lattice (a = 3.859 Å), and is 11.1 Å thick, with its lowest 67% of atoms held. In rev-vdW-DF2's tests of this slab with Cl, CO and an adatom, a finer k-mesh than the energies' moved an energy of adsorption by up to 0.02 eV (1.0%), a wider cell (where the site was the same) by 0.05 eV (2.3%), and more held layers by 0.06 eV (2.9%), where the percentages are of those energies' mean size.", "method": "Plane-wave PAW DFT in our DFT code. rev-vdW-DF2 made the structures and vibrations, from starts that learned potentials proposed, and r²SCAN+rVV10, optB88-vdW and RPBE are single points on those structures. optB88-vdW is close kin to rev-vdW-DF2, so their agreement shows little, and RPBE has no dispersion, so it binds large fragments too weakly. A star marks what is adsorbed. Each fragment is alone in its cell on a clean face, where a film that grows is crowded and rough. Energies are electronic, with no zero-point energy unless they say so. The slab is Ir96, with its lowest 64 atoms held, in a cell of 1.03 nm² by 27.5 Å, with a dipole correction. Its k-mesh is 2×2 shifted for structures and 3×3 shifted for energies, which are extrapolated from a Gaussian smearing of 0.2 eV. Each energy had a search for lower electronic states. rev-vdW-DF2's also tested for a magnet, and the other methods have spin only where it found one. Wavenumbers are with the slab held still, so by the reduced mass the stretch of a bond to one of its atoms is too low, by up to about half where that atom is much the lighter. Reactants and products are each at their lowest found, and apart, from runs that aren't among those timed here. Atoms count as bonded within 1.22 times the sum of their covalent radii plus 0.1 Å, and hollows of different stacking aren't told apart.", "search": "The learned potential PET-MAD began 18 scans and 40 guesses with the bonds half made, and refined the lowest, which it also tried at 24 other places. Another learned potential climbed from 32 copies of the lowest tops. DFT tried 3 of the lowest paths, and a lower one may exist. Moves between sites and conformers are taken to be faster than the step. One calculator jumped between all these structures, which is the likely cause of any warning on its trajectory's energy.", "known_errors": ["Against 15 barriers of small molecules on Ru, Rh, Ir and NiAl, derived from measurements (three are those of functionals that match molecular beams, one of them RPBE), the mean absolute error was 0.41 eV (46% of the mean size) in rev-vdW-DF2, 0.50 (55%) in r²SCAN+rVV10, 0.35 (39%) in optB88-vdW and 0.16 (18%) in RPBE. On average rev-vdW-DF2 put the 7 from the gas 0.56 eV (77%) too low, the 5 splittings on the surface 0.29 eV (31%) too low and the 3 recombinations 0.28 eV (22%) too high. In rev-vdW-DF2, 29 differences between them of over 0.2 eV (0.87 on average) were 58% off, and 86% had the right sign. So rev-vdW-DF2 missed our pass mark (0.2 eV and 25%, with differences under 50% off and 85% right in sign). RPBE met it. Trends between faces are barely tested. No measured case had a halogen, a precursor or a large ligand, or was on Mo or a silicide.", "A random 162 steps were searched again on PET-MAD alone, about three times as hard and from another seed. In rev-vdW-DF2 its top was over 0.1 eV lower (about 14% of a typical barrier) in 24, and that much higher in 11. Only 10 of the lower ones were converged saddles that lead to the products, and those were at most 0.5 eV lower.", "As a test of the program alone, VASP made r²SCAN+rVV10 single points on the same structures for 1099 steps of smaller fragments without spin. Its barriers differed from our DFT code's by a mean 0.004 eV (0.6% of their mean size), and by at most 0.03."], "outcome": "The top is a saddle that was converged on DFT's forces, with a negative curvature along its mode. DFT relaxations from its two sides gave the structures before and after it. Those could stop at 0.05 eV/Å, so either may be a shelf and no true minimum.", "top_above_the_reactants_eV": {"rev-vdW-DF2": 1.04, "r²SCAN+rVV10": 1.05, "optB88-vdW": 1.1, "RPBE": 1.13, "range": "0.09 eV, 8% of their mean size (0.06 eV without RPBE)"}, "reaction_energy_eV": {"rev-vdW-DF2": -0.21, "r²SCAN+rVV10": -0.25, "optB88-vdW": -0.19, "RPBE": -0.15, "range": "0.10 eV, 50% of their mean size (0.06 eV without RPBE)", "signs": "agree"}, "rates": {"about": "By transition-state theory, at kT/h over the highest in free energy of the top and the two sides, with no tunnelling, diffusion or count of equivalent paths. Where two fragments meet, a constant is per site, and is to be multiplied by both coverages. The adsorbate's atoms vibrate harmonically on a rigid slab, with imaginary modes and those under 50 cm⁻¹ raised to that, which understates the entropy of what is loosely bound.", "°C": [200, 300, 400], "forward": {"rev-vdW-DF2_zero_point_change_to_the_top_eV": -0.19, "rev-vdW-DF2_prefactor_over_the_top_at_300_°C_per_s": "9.9e+12", "log10_rate_constant_per_s": {"rev-vdW-DF2": [3.8, 5.5, 6.7], "r²SCAN+rVV10": [3.7, 5.4, 6.6], "optB88-vdW": [3.2, 5.0, 6.2], "RPBE": [2.9, 4.7, 6.0], "range": [0.9, 0.8, 0.7], "range_without_RPBE": [0.6, 0.5, 0.5]}}, "backward": {"rev-vdW-DF2_zero_point_change_to_the_top_eV": -0.04, "rev-vdW-DF2_prefactor_over_the_top_at_300_°C_per_s": "8.9e+12", "log10_rate_constant_per_s": {"rev-vdW-DF2": [0.0, 2.3, 3.9], "r²SCAN+rVV10": [-0.5, 1.9, 3.5], "optB88-vdW": [-0.4, 2.0, 3.6], "RPBE": [-0.3, 2.1, 3.7], "range": [0.5, 0.4, 0.4], "range_without_RPBE": [0.5, 0.4, 0.4]}}}, "in_rev-vdW-DF2": {"apart": {"NH2*": "N to 2 Ir", "H*": "H to 1 Ir", "NH*": "N to 3 Ir"}, "along_the_path": {"before": {"eV_against_the_top_on_the_structures_mesh": -1.03, "parting_N1–H2_Å": 1.02, "bonded": "N to 2 Ir"}, "top": {"eV_against_the_top_on_the_structures_mesh": 0.0, "parting_N1–H2_Å": 1.36, "bonded": "N to 3 Ir; H to 1 Ir"}, "after": {"eV_against_the_top_on_the_structures_mesh": -1.14, "parting_N1–H2_Å": 2.48, "bonded": "N to 3 Ir; H to 1 Ir"}}, "at_the_top": {"bonds_to_the_slab_Å": {"N1–Ir(s)": [2.04, 2.05, 2.21], "H2–Ir(s)": [1.71]}, "own_bonds_Å": {"N1–H3": 1.03}, "bader_charge_e": -0.35, "bader_charges_e": {"N1": -0.92, "H2": 0.14, "H3": 0.42}, "work_function_eV": {"clean": 5.75, "with_it": 5.18}, "d_band_centre_of_the_bonded_atoms_when_clean_eV": -2.13, "largest_move_of_a_slab_atom_Å": 0.11, "wavenumbers_cm-1": "1123i 335 343 450 547 689 1028 1837 3339", "structure_Å": "N1 0.00 0.00 1.39; H2 0.00 -1.32 1.73; H3 0.00 0.27 2.38; Ir(s) 0.01 -1.78 0.07; Ir(s) -1.41 0.69 0.09; Ir(s) 1.41 0.69 0.08"}}, "run_times": ["a search for a fragment's poses with the learned potential PET-MAD (99 atoms): 102 s on 16 vCPUs (AMD EPYC).", "a search for a step's saddles with the learned potential PET-MAD (99 atoms): 829 s on 16 vCPUs (AMD EPYC).", "rev-vdW-DF2 search for a saddle and its ends in our DFT code, with the learned potential PET-MAD choosing the steps (99 atoms): 1,021 s on 16 vCPUs (AMD EPYC).", "rev-vdW-DF2 relaxation of a slab in our DFT code (96 atoms): 58 s on 16 vCPUs (AMD EPYC).", "rev-vdW-DF2 single point on a slab in our DFT code, with a search for lower electronic states, 3 runs (96 to 99 atoms): 30 to 457 s each on 16 vCPUs (AMD EPYC).", "r²SCAN+rVV10 single point on a slab in our DFT code, with a search for lower electronic states, 2 runs (96 to 99 atoms): 206 to 215 s each on 16 vCPUs (AMD EPYC).", "optB88-vdW single point on a slab in our DFT code, with a search for lower electronic states, 2 runs (96 to 99 atoms): 52 to 66 s each on 16 vCPUs (AMD EPYC).", "RPBE single point on a slab in our DFT code, with a search for lower electronic states, 2 runs (96 to 99 atoms): 39 to 43 s each on 16 vCPUs (AMD EPYC).", "searches for saddles and their ends with a learned potential, and not DFT (99 atoms): 11 s on one shared H100.", "rev-vdW-DF2 force constants of an adsorbate by finite differences in our DFT code (99 atoms): 381 s on 16 vCPUs (AMD EPYC)."]}